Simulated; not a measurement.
{"formula": "NiCo4VS8", "space_group": "R3m", "property": "a calculation that gave no result", "of": {"calculation": "the phonons' Boltzmann equation", "settings": {"functional": "r2SCAN", "temperature": 300, "grain": 100}}, "method": {"name": "the phonons' Boltzmann equation, for the crystal as relaxed in r²SCAN", "program": "dft"}, "notes": ["The remaining notes are on the crystal's structure and ground state.", "r²SCAN's large moments can open a gap in a chalcogenide or pnictide of Fe, Co or Ni that is really a metal, as FeSe is, though a real gap may also be over twice as wide.", "r²SCAN can choose the wrong magnetic order, or give one to a crystal that really has none."], "caution": "The crystal's structure or ground state is in some doubt; see the notes after the results.", "structure": {"cell": {"a": 6.792, "c": 15.789}, "sites": [["Ni", "3a", 0, 0, 0], ["Co", "3a", 0, 0, 0.2437], ["Co", "9b", 0.1697, 0.8303, 0.4551], ["V", "3a", 0, 0, 0.6521], ["S", "3a", 0, 0, 0.3834], ["S", "3a", 0, 0, 0.864], ["S", "9b", 0.1661, 0.8339, 0.7149], ["S", "9b", 0.1839, 0.8161, 0.2041]], "relaxed_in": "r²SCAN", "starting_structure": "a calculated one from the Alexandria database"}, "ground_state": {"method": "r²SCAN", "program": "dft", "energy_above_hull_meV_per_atom": 29, "magnetic_order": "antiferromagnetic", "kind_of_order_is_decided_in_this_method": false}, "notes_on_the_results": {"notes": ["The conductivity isn't settled, since in 7 of the 25 pairs of displaced supercells the electrons settled with other magnetic moments than the crystal's at rest.", "The remaining notes are on the crystal's structure and ground state.", "The magnetic order is undecided, since the states that were compared may fill their orbitals differently."]}, "run_times": {"this_calculation": ["Drawing of randomly displaced supercells: 2 s on 4 vCPUs (AMD EPYC).", "r²SCAN single point, 54 runs (spin-polarised): from 2.3 min (84 atoms, 18 k-points) to 17 min (140 atoms, 20 k-points) on 16 vCPUs, summing to 6.0 h.", "Together these used 96 vCPU-hours."]}}